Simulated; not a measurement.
{"formula": "PdGa", "space_group": "P2_13", "property": "relaxed structure and ground state", "method": {"name": "MS2", "program": "VASP 6.6.1", "in_general": "The crystal is relaxed with density functional theory in VASP, a plane-wave PAW code, using MS2, a meta-GGA functional, with spin. DFT starts from a learned potential's guess (PET-MAD or PET-OMat) where that lies near the starting structure, and from the starting structure too where the guess goes far. A few collinear magnetic orders are tried wherever a moment survives, and the relaxation keeps the starting symmetry unless such an order lowers it. All this is at 0 K, for perfectly ordered crystals, without zero-point energy, spin–orbit coupling, a Hubbard U or long-range dispersion forces. VASP gives the energies, forces and stresses, and our own optimiser moves the atoms and the cell, with the stress corrected for the finite cutoff. In our tests, runs on one structure settled in states up to 0.17 eV per atom apart, and volumes were up to 8% too small."}, "structure": {"cell": {"a": 4.881}, "sites": [["Pd", "4a", 0.3578, 0.3578, 0.3578], ["Ga", "4a", 0.6567, 0.6567, 0.6567]], "relaxed_in": "MS2", "starting_structure": "a measured one from the Crystallography Open Database", "before_relaxation": {"space_group": "P2_13", "cell": {"a": 4.897}, "sites": [["Pd", "4a", 0.3576, 0.3576, 0.3576], ["Ga", "4a", 0.657, 0.657, 0.657]]}}, "values": {"volume_Å3_per_atom": 14.53, "density_g_per_cm3": 10.06, "formation_energy_eV_per_atom": -0.71, "band_gap_eV": 0.0, "magnetic_order": "none"}, "measured": ["Measured at 295 K: a = 4.897 Å (Armbrüster et al., Zeitschrift für Kristallographie - New Crystal Structures 225, 617, 2010; COD 8103055). The relaxed volume is 1.0% smaller. In the measured cell, the relaxed fractional coordinates put every atom within 0.01 Å of its measured place."], "notes_on_the_results": {"notes": ["Relaxed PdGa: space group P2_13, 8 atoms in the primitive cell, 14.53 Å³ per atom, 10.06 g/cm³", "Neighbours: Pd has 7 Ga (1 at 2.53, 3 at 2.57 and 3 at 2.70 Å) and 6 Pd at 3.00 Å. Ga has 7 Pd (1 at 2.53, 3 at 2.57 and 3 at 2.70 Å) and 6 Ga at 3.02 Å.", "Formation energy: −0.710 eV per atom, from fcc Pd (space group Fm-3m, ferromagnetic in MS2, unlike the real metal) and α-Ga (space group Cmce).", "Magnetism: no moments. No lower state came from starting with parallel spins.", "Band gap (MS2): none, so it is a metal. Its electrons could fill whole bands, but these overlap the next by at least 1.47 eV. The density of states at the Fermi level, averaged over about 0.1 eV, is 0.26 per eV per atom."]}, "run_times": {"this_calculation": ["VASP, MS2 single point, 4 runs (8 atoms): from 2.1 min (250 k-points, light settings) to 5.1 min (250 k-points, spin-polarised, light settings) on 4 vCPUs, summing to 14 min.", "The learned potential PET-OMat, finite-difference Hessian to precondition DFT's relaxation (8 atoms): 11 s on 4 vCPUs (AMD EPYC).", "VASP, MS2 relaxation (8 atoms, 250 k-points, 4 steps): 5.1 min on 16 vCPUs (AMD EPYC).", "VASP, MS2 single point with band energies (8 atoms, 432 k-points, bands at 69 k-points): 4.2 min on 16 vCPUs (AMD EPYC).", "Together these used 3.4 vCPU-hours."]}}